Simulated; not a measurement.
{"formula": "RbTlSnF6", "space_group": "P-31c", "property": "effective masses", "method": {"name": "r²SCAN without spin–orbit coupling or phonons, as the bare bands' conductivity masses, averaged over each edge's carriers at 300 K", "program": "The DFT code and BoltzTraP2 26.3.1"}, "notes": ["A carrier's mass is the harmonic mean over directions.", "The distance to the next band is the least at one k-point, among the states within 0.1 eV of the edge.", "Spin–orbit coupling on its heavy atoms can change the masses markedly.", "Coordinates of k are in the reciprocal axes of the conventional cell.", "The remaining notes are on the crystal's structure and ground state.", "Without spin–orbit coupling, the gap in r²SCAN of a halide of Tl or Pb is typically about 10% too narrow.", "With spin–orbit coupling a gap in r²SCAN is usually too narrow, so it needn't be nearer the real one than the gap without."], "caution": "Some of these results are doubtful; see the notes after them.", "structure": {"cell": {"a": 6.78, "c": 8.451}, "sites": [["Rb", "2c", "1/3", "2/3", 0.25], ["Tl", "2b", 0, 0, 0], ["Sn", "2d", "2/3", "1/3", 0.25], ["F", "12i", 0.0959, 0.421, 0.6189]], "relaxed_in": "r²SCAN", "starting_structure": "a calculated one from the Alexandria database"}, "values": {"electron_mass_mₑ": 0.77, "electron_masses_by_direction_mₑ": {"in the ab plane": 1.9, "along c": 0.35}, "electron_density_of_states_mass_mₑ": 1.0, "effective_density_of_conduction_states_at_300_K_per_cm3": 2.6e+19, "conduction_bottom_at": "Γ", "distance_to_the_next_conduction_band_eV": 1.02, "hole_mass_mₑ": 3.3, "hole_masses_by_direction_mₑ": {"in the ab plane": 5.0, "along c": 2.0}, "hole_density_of_states_mass_mₑ": 5.0, "effective_density_of_valence_states_at_300_K_per_cm3": 2.8e+20, "valence_top_at": "near k = (0.67, −0.33, 0.2)", "distance_to_the_next_valence_band_eV": 0.18}, "ground_state": {"method": "r²SCAN", "program": "dft", "energy_above_hull_meV_per_atom": 36, "magnetic_order": "none"}, "notes_on_the_results": {"on_the_method": {"known_error": "We have no test on bands as narrow as its holes', whose masses depend strongly on the functional, and whose real carriers often hop as small polarons."}}, "run_times": {"this_property": ["r²SCAN single point with band energies, 2 runs (18 atoms, 48 k-points): 6 s (bands at 1 k-point) and 12 s (bands at 27 k-points) on 4 vCPUs.", "r²SCAN single point with band energies, 4 runs (18 atoms, 48 k-points): from 9 s (bands at 175 k-points) to 63 s (bands at 320 k-points) on 16 vCPUs, summing to 1.8 min.", "BoltzTraP2, band interpolation and Boltzmann transport (18 atoms, 3 bands, 421 irreducible k-points): 3 s on 4 vCPUs (AMD EPYC).", "Together these used 30 vCPU-minutes."]}}